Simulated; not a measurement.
{"formula": "LiSbSiO5", "space_group": "C2/c", "property": "relaxed structure and formation energy", "method": {"name": "r²SCAN", "program": "dft", "known_error": "On oxides and halides in our tests, it missed measured formation enthalpies by 0.07 eV per atom and volumes by 1% on average. Its competing phases and elements may have used any of our builds. Put on one zero, their energies agreed within 0.13 meV per atom in nine of ten, but about one magnetic run in fifty ended in another state."}, "notes": ["A learned potential took the relaxation's first steps, and DFT finished it. No distortion of lower symmetry was looked for, except any that an order of spins or orbitals brings, so the crystal may be unstable against one.", "The values with spin–orbit coupling rest on a further run, with no atom moved. All the others leave it out.", "The hull is built from a list of measured and predicted phases of these elements, in the same method. Most of those were relaxed by a learned potential and then loosely by DFT, which in a few left the potential's cell as it was.", "A label such as O1 counts that element's sites, in the structure's order.", "Our list of phases has no other structure of this formula, so none was compared.", "The gap in r²SCAN is typically 20 to 30% too narrow, by our tests."], "values": {"formation_energy_eV_per_atom": -2.289, "energy_above_hull_meV_per_atom": 2, "cohesive_energy_eV_per_atom": 5.16, "band_gap_eV": 3.7, "gap_is_direct": false, "least_direct_gap_eV": 3.94, "density_g_per_cm3": 4.24, "volume_Å3_per_atom": 11.59, "magnetic_order": "none", "formation_energy_with_spin_orbit_eV_per_atom": -2.284, "band_gap_with_spin_orbit_eV": 3.7, "least_direct_gap_with_spin_orbit_eV": 3.94, "dimensions_of_bonding": 3, "is_polar": false, "nearest_neighbours_Å": {"Si–O": 1.62, "Li–O": 1.89, "Sb–O": 1.94}, "neighbours": {"Li": "5 O (1 at 1.89, 2 at 1.97 and 2 at 2.39 Å)", "Sb": "6 O (2 at 1.94, 2 at 1.97 and 2 at 1.98 Å) [SbO₆ octahedron, angles 84 to 96°]", "Si": "4 O (2 at 1.62 and 2 at 1.63 Å) [SiO₄ tetrahedron, angles 97 to 112°]", "O1": "1 Li at 1.89 Å and 2 Sb at 1.94 Å", "O2": "1 Si at 1.62 Å, 1 Sb at 1.98 Å (Si–O–Sb 138°) and 1 Li at 2.39 Å", "O3": "1 Si at 1.63 Å, 1 Li at 1.97 Å and 1 Sb at 1.97 Å"}, "shortest_distances_of_other_pairs_Å": {"Li–Si": 2.63, "Li–Sb": 3.14, "Sb–Si": 3.36, "Sb–Sb": 3.63, "Li–Li": 3.86}, "lowest_mixture_of_other_formulas": [{"formula": "LiSbO3", "space_group": "Pnna", "share_of_atoms": 0.625, "formation_energy_eV_per_atom": -1.853, "structure_is_from": "the Materials Project"}, {"formula": "SiO2", "space_group": "P3_221", "share_of_atoms": 0.375, "formation_energy_eV_per_atom": -3.021, "structure_is_from": "the Materials Project"}], "energy_above_that_mixture_meV_per_atom": 2}, "structure": {"cell": {"a": 7.279, "b": 8.019, "c": 7.258, "beta": 118.94}, "sites": [["Li", "4e", 0, 0.3199, 0.25], ["Sb", "4a", 0, 0, 0], ["Si", "4e", 0, 0.6474, 0.25], ["O", "4e", 0, 0.0846, 0.25], ["O", "8f", 0.0202, 0.2386, 0.5757], ["O", "8f", 0.1912, 0.4875, 0.8568]], "relaxed_in": "r²SCAN", "before_relaxation": {"source": "a calculated one from the Alexandria database", "space_group": "C2/c", "cell": {"a": 7.333, "b": 8.16, "c": 7.332, "beta": 118.73}, "sites": [["Li", "4e", 0, 0.3219, 0.25], ["Sb", "4a", 0, 0, 0], ["Si", "4e", 0, 0.6506, 0.25], ["O", "4e", 0, 0.0867, 0.25], ["O", "8f", 0.0265, 0.237, 0.5787], ["O", "8f", 0.1901, 0.4841, 0.8599]]}}, "notes_on_the_results": {"notes": ["Through its 5 O, Li shares edges with 2 Sb and 1 Si, and corners with 2 Sb and 2 Si. Through its 6 O, Sb shares edges with 2 Li, and corners with 2 Li, 2 Sb (Sb–O–Sb 139°) and 4 Si. Through its 4 O, Si shares an edge with 1 Li, and corners with 2 Li and 4 Sb.", "The formation energy is relative to bcc Li, rhombohedral Sb, diamond Si and O₂ molecules.", "No moments survive from a start with parallel spins.", "The band gap is indirect, from the zone-boundary point k = (0.5, 0.5, 0) to Γ. The least direct gap lies at Γ. Here k is in the reciprocal axes of the conventional cell."]}, "run_times": {"relaxation_and_ground_state": ["The learned potential PET-MAD, first guess at the structure, which DFT may not use (16 atoms): 13 s on 4 vCPUs (AMD EPYC).", "r²SCAN single point, 2 runs (16 atoms): 4 s (32 k-points) and 21 s (63 k-points, spin-polarised) on 4 vCPUs.", "r²SCAN single point (16 atoms, 243 k-points): 13 s on 16 vCPUs (Intel Xeon).", "r²SCAN relaxation (16 atoms, 63 k-points, 6 steps): 9 s on 16 vCPUs (Intel Xeon).", "r²SCAN single point with band energies (16 atoms, 63 k-points, bands at 90 k-points): 6 s on 16 vCPUs (Intel Xeon).", "r²SCAN single point with band energies (16 atoms, 63 k-points, bands at 12 k-points): 10 s on 4 vCPUs (Intel Xeon).", "r²SCAN+SOC single point with band energies (16 atoms, 32 k-points, bands at 12 k-points): 8 s on 16 vCPUs (Intel Xeon).", "Together these used 13 vCPU-minutes."]}}